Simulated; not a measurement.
{"formula": "Tm5V2O12", "space_group": "C2/m", "property": "refractive index and optical absorption", "method": {"name": "r²SCAN+U by independent particles, moved to HSE06's gap, without excitons, local fields, phonons or spin–orbit coupling", "program": "our DFT code", "known_error": "We have no test on magnets or with 4f electrons held in the core, and in our tests on 54 other crystals with direct gaps over 1.2 eV, it missed the refractive index measured below the gap by 3% on average."}, "notes": ["In a magnet one shift for all transitions is crude, and those within an ion's own shell, which colour many such crystals, are missing. The 4f electrons of Tm are held in the core, so every transition from or to them is missing, and the real crystal can absorb light below these onsets.", "HSE06 can hold up moments and open a false gap in a compound that is really a metal, as many with one d electron or a mixed valence are.", "The onsets share the error of HSE06's gap. In our tests on seven magnetic oxides of Ti or V, HSE06's gap was 0.9 to 2.2 eV wider than the measured one.", "The remaining notes are on the crystal's structure and ground state.", "Tm is calculated as trivalent, with its 4f electrons held in the core, so their moment and levels are left out. Its PAW file is pslibrary's, regenerated with an added f projector that was set by agreement with VASP.", "Tm's empty 4f level may really lie below the conduction band, and narrow the gap.", "r²SCAN+U can choose the wrong magnetic order, or give one to a crystal that really has none.", "A U can give moments to a compound with one d electron that really has none, as it does the metal SrVO₃, and VO₂, whose ions really pair."], "values": {"refractive_index_at_long_wavelengths": 2.26, "electronic_permittivity": 5.11, "refractive_index_at_589_nm": 1.59, "refractive_index_at_589_nm_by_polarisation": {"along b": 0.2, "along c": 2.17, "perpendicular to the bc plane": 2.4}, "birefringence_at_long_wavelengths": 0.33, "birefringence_at_589_nm": 2.201, "abbe_number": null, "onset_of_direct_absorption_at_1_per_μm_eV": 1.97, "onset_above_band_gap_eV": 0.02, "onset_of_direct_absorption_at_10_per_μm_eV": 1.97, "direct_absorption_at_589_nm_per_μm": null, "efficiency_of_an_ideal_solar_cell_0.5_μm_thick_by_direct_absorption_percent": 11.3}, "structure": {"cell": {"a": 11.93, "b": 5.658, "c": 7.132, "beta": 107.51}, "sites": [["Tm", "2a", 0, 0, 0], ["Tm", "4i", 0.3054, 0, 0.1411], ["Tm", "4i", 0.3113, 0, 0.6713], ["V", "4h", 0, 0.2332, 0.5], ["O", "4i", 0.0004, 0, 0.6874], ["O", "4i", 0.4997, 0, 0.3174], ["O", "8j", 0.1533, 0.2506, 0.0755], ["O", "8j", 0.1606, 0.2591, 0.5801]], "relaxed_in": "r²SCAN+U (U = 1 eV on V)", "starting_structure": "a calculated one from the Alexandria database"}, "ground_state": {"method": "r²SCAN+U", "program": "our DFT code", "energy_above_hull_meV_per_atom": 7, "magnetic_order_without_4f_moments": "antiferromagnetic"}, "notes_on_the_results": {"notes": ["Every transition is moved up by 0.79 eV, which makes the least direct gap 1.97 eV, as in HSE06. That is also its band gap, to within 0.02 eV.", "The transition across r²SCAN+U's least direct gap is weak: its Kane energy 2|p|²/m is 0.19 eV, as a mean over polarisations. No transition at that point up to 3.0 eV higher has a mean Kane energy of 1 eV. But absorption is strong just above that gap, so the transition across the least direct gap doesn't describe the edge.", "Some polarisation reaches 1 per μm at 1.97 eV, and each has done so by 2.89 eV. But they don't all reach it at once until 3.18 eV.", "Up to 9 eV, the mean ε₂, smoothed by 0.1 eV, has peaks of 4.7 at 2.0 eV, 0.78 at 2.6 eV, 4.2 at 4.3 eV and 4.1 at 7.9 eV.", "Light of 589 nm lies above the direct gap, so the index there is the real part of a complex one, which we haven't tested and which can change fast with the wavelength. The mean index doesn't rise from 656 nm to 486, where it is 2.85 and 2.42, so it has no Abbe number.", "The mean indices, the absorption, its onsets and the efficiency are from n and k averaged over the three principal polarisations, whose permittivities are the eigenvalues of the complex tensor. The electronic permittivity is the mean of those eigenvalues in the static limit, and so needn't be the mean index squared. At 589 nm the three polarisations have indices of 0.20, 2.17 and 2.40, and coefficients 4πk/λ of 67, under 0.01 and under 0.01 per μm. The onsets that are given for single polarisations are for linear ones, which needn't be these. Where the polarisations differ much, a real film or powder can be far from their mean, depending on its grains' size and orientation. For the first polarisation, ε₁ is negative, and a flat face would reflect 93% of the light, so the coefficient says how fast light dies away inside the crystal, and not how much of a beam is absorbed. No mean absorption is given at that wavelength, since at least one polarisation both absorbs and has a negative ε₁, with a reflectance of over 90%, so its coefficient is no fair measure of its absorption. Strong transitions at lower photon energies push at least one polarisation's ε₁ near or below zero there. Local fields and those transitions' lifetimes would move and weaken that resonance, so the values at this wavelength are only rough.", "Sunlight (AM1.5G) offers 15.6 mA/cm² above the band gap of 1.95 eV, of which a film 500 nm thick on a mirror, with no reflection at its front, absorbs 7.5. With only the radiative loss of a perfect absorber with that gap, a film's efficiency would be 11.3%.", "At photon energies where a polarisation has a negative ε₁ and an ε₂ under 0.05, it reflects light and hardly absorbs it, so its k counts as zero in the absorption, the onsets and the efficiency. That holds for a uniform film, and for these smeared lines, which have no far tails. Lines with tails could absorb much of that light, and so could a film of very fine grains, unless all three ε₁ are negative. Counting that k would raise the efficiency from 11.3 to 13.7%. Part of the solar current comes from photon energies at which a polarisation has a negative ε₁, and a flat face would reflect over 90% of its light. Leaving those k out would lower the efficiency from 11.3 to 10.1%."]}, "run_times": {"this_property": ["Our DFT code, HSE06 single point with band energies (38 atoms, 18 k-points, bands at 9 k-points, spin-polarised): 18 min on 16 vCPUs (AMD EPYC).", "Our DFT code, r²SCAN+U single point with independent-particle optics (38 atoms, 288 k-points, 327 bands, k·p interpolation between the k-points, spin-polarised): 15 min on 32 vCPUs (Intel Xeon).", "Our DFT code, r²SCAN+U single point with independent-particle optics (38 atoms, 288 k-points, 1 k-point for the optics, 118 empty bands, spin-polarised): 5.1 min on 32 vCPUs (Intel Xeon).", "Together these used 16 vCPU-hours."]}}